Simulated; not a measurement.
{"formula": "BaPb3Br4F4", "space_group": "P4mm", "property": "spin–orbit splittings at the band edges", "method": {"name": "r²SCAN with spin–orbit coupling", "program": "dft", "known_error": "In our tests on 11 semiconductors with no atom heavier than tellurium, r²SCAN's split-off energies were typically 5% under the measured ones (in Carrier and Wei, arXiv:cond-mat/0403409), while its gaps are usually too narrow, and its spin splittings have had only one test against measurement (Sakano et al., arXiv:1205.3005)."}, "notes": ["The bands, and so the gap, were made self-consistent with spin–orbit coupling, with no atom moved.", "Coordinates of k are in the reciprocal axes of the conventional cell.", "The remaining notes are on the crystal's structure and ground state.", "Without spin–orbit coupling, the gap in r²SCAN of a halide of Tl or Pb is typically about 10% too narrow.", "With spin–orbit coupling a gap in r²SCAN is usually too narrow, so it needn't be nearer the real one than the gap without."], "values": {"r²SCAN_gap_without_the_coupling_eV": 3.35, "r²SCAN_gap_with_the_coupling_eV": 2.97, "valence_top_at": "near k = (0.04, 0, 0)", "conduction_bottom_at": "Γ", "valence_spin_splitting_meV": 17, "valence_spin_splitting_coefficient_α_eV_Å": 0.15, "conduction_spin_splitting_meV": 0, "conduction_spin_splitting_coefficient_α_eV_Å": 0.14}, "structure": {"cell": {"a": 4.278, "c": 15.17}, "sites": [["Ba", "1a", 0, 0, 0], ["Pb", "1a", 0, 0, 0.4976], ["Pb", "1b", 0.5, 0.5, 0.1954], ["Pb", "1b", 0.5, 0.5, 0.684], ["Br", "1a", 0, 0, 0.2722], ["Br", "1a", 0, 0, 0.7608], ["Br", "1b", 0.5, 0.5, 0.421], ["Br", "1b", 0.5, 0.5, 0.9125], ["F", "2c", 0.5, 0, 0.101], ["F", "2c", 0.5, 0, 0.5908]], "relaxed_in": "r²SCAN", "starting_structure": "a calculated one, made by putting other elements into a structure from the Materials Project or the Crystallography Open Database and relaxing it with the learned potential PET-OMat"}, "ground_state": {"method": "r²SCAN", "program": "dft", "energy_above_hull_meV_per_atom": 12, "magnetic_order": "none"}, "notes_on_the_results": {"notes": ["Without the coupling, neither edge is a threefold level that lies clear of the other bands, so no split-off energy is given.", "Spins at the valence edge: the band's two branches lie 17 meV apart. The edge lies 0.061 Å⁻¹ from Γ, where time reversal makes them meet, and 4.8 meV higher than the band there. Near Γ they part by 2αk, with a linear coefficient α of 0.15 eV Å across [0 0 1] and next to nothing along it. The spins circle round the point at right angles to k, in Rashba's pattern. Their component along any one axis makes up at most 50% of their squared length, with each direction of k weighted by its splitting squared. Rashba's pattern makes up 100% of the spins' squared length, with the same weights.", "Spins at the conduction edge: the band's two branches lie within 1 meV of each other. Near Γ they part by 2αk, with a linear coefficient α of 0.14 eV Å across [0 0 1] and next to nothing along it. The spins circle round the point at right angles to k, in Rashba's pattern. Their component along any one axis makes up at most 50% of their squared length, with each direction of k weighted by its splitting squared. Rashba's pattern makes up 100% of the spins' squared length, with the same weights."]}, "run_times": {"this_property": ["r²SCAN+SOC single point with band energies (12 atoms, 32 k-points, with a search for the band edges over many further k-points): 24 s on 16 vCPUs (Intel Xeon)."]}}